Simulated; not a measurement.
{"formula": "MnFe2Ge3", "space_group": "Cmmm", "property": "vacancy", "of": {"defect": "Ge vacancy", "site": ["Ge", "2b", 0.5, 0, 0], "charge": 0}, "method": {"name": "r²SCAN supercell, relaxed in a fixed cell", "program": "dft", "known_error": "In 25 pure metals the vacancy's energy was 0.3 eV from the measured one on average and up to 1.1 eV off; no alloy or metallic compound was checked, and of magnetic compounds only two oxides, whose O vacancies were 0.3 and 0.9 eV too high."}, "notes": ["It is in an antiferromagnetic supercell of 48 atoms that repeats every 9.6 Å.", "An element's sites are numbered in the order in which the structure lists them.", "The remaining notes are on the crystal's structure and ground state.", "r²SCAN puts the magnetic metals Cr, Fe and Co too low in energy beside many of their compounds, so one that has been made can seem unstable, most of all where that element is among its competing phases.", "r²SCAN can give a metal moments that are too large, or that the real one lacks, and can choose the wrong order."], "caution": "Some of these results are doubtful; see the notes after them.", "structure": {"cell": {"a": 4.949, "b": 8.704, "c": 4.101}, "sites": [["Mn", "2a", 0, 0, 0], ["Fe", "4e", 0.25, 0.25, 0], ["Ge", "2b", 0.5, 0, 0], ["Ge", "4j", 0, 0.1671, 0.5]], "relaxed_in": "r²SCAN", "starting_structure": "a calculated one from the Open Quantum Materials Database"}, "values": {"formation_energy_with_its_atom_put_in_its_element_eV": 1.97, "the_same_with_no_atom_moved_eV": 2.14, "element_as": "Ge (space group Fd-3m)", "change_of_net_moment_muB": 1.6}, "ground_state": {"method": "r²SCAN", "program": "dft", "energy_above_hull_meV_per_atom": 54, "magnetic_order": "antiferromagnetic"}, "notes_on_the_results": {"notes": ["Of the sites that DFT relaxed, the cheapest is Ge1.", "Relaxing moves the nearest atoms: 2 Mn by 0.06 Å inwards; 4 Fe by 0.04 Å outwards.", "A learned potential (PET-OMat) gave DFT its first guesses, and found no other low minimum by pushing the atoms around this vacancy. Also relaxed: Ge2, 0.11 eV higher (its largest move is Ge's 0.14 Å).", "The crystal lies above a mixture that has elemental Ge, so Ge's chemical potential in it may be above the element's, which would raise the energy by as much."]}, "run_times": {"this_property": ["The learned potential PET-OMat, relaxations of a supercell with a vacancy (47 atoms, 2 defect positions): 33 s on 16 vCPUs (Intel Xeon).", "r²SCAN relaxation in a fixed cell, 3 runs (3×3×3 k-mesh, spin-polarised): from 36 s (48 atoms, 4 steps) to 89 s (47 atoms, 5 steps) on 16 vCPUs (AMD EPYC), summing to 3.0 min.", "r²SCAN single point, 4 runs (spin-polarised): from 12 s (12 atoms, 864 k-points) to 6.0 min (47 atoms, 6×6×6 k-mesh) on 16 vCPUs (AMD EPYC), summing to 9.4 min.", "r²SCAN single point, 2 runs (spin-polarised): 15 s (12 atoms, 108 k-points) and 1.7 min (47 atoms, 3×3×3 k-mesh) on 4 vCPUs.", "Together these used 3.6 vCPU-hours.", "Its runs, timed or not, include those on the perfect crystal, but not any shared ones behind its element's energy."]}}